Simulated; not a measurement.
{"formula": "BaBPO5", "space_group": "P3_221", "property": "quasiparticle band gap", "method": {"name": "G₀W₀ from r²SCAN, without phonons or spin–orbit coupling, but for the values that name the coupling", "program": "dft", "known_error": "In our tests on 11 crystals to which it gave over 7 eV, G₀W₀ from r²SCAN missed the measured band gap by 0.45 eV on average and by up to 0.9, and was too wide in all five oxides and too narrow in three of four fluorides."}, "notes": ["For the gap with spin–orbit coupling, each band edge is moved as the coupling moves it in r²SCAN.", "Excitons absorb light below this gap: by some tens of meV in a covalent semiconductor, by up to several tenths of an eV in an oxide, and by 1 to 4 eV where molecular ions or separate groups, such as NO₂⁻ or VO₄³⁻, hold them.", "The DFT code gives the quasiparticle levels, and our own scripts extrapolate them in plane waves and k-points and interpolate them onto a denser mesh of k-points."], "values": {"band_gap_eV": 8.92, "gap_type": "direct", "valence_top_at": "Γ", "conduction_bottom_at": "Γ", "least_direct_gap_eV": 8.92, "numerical_error_eV": 0.1, "quasiparticle_weight_at_valence_top": 0.81, "quasiparticle_weight_at_conduction_bottom": 0.87, "gap_between_the_same_states_in_r²SCAN_eV": 6.4, "gap_between_the_same_states_with_bare_exchange_eV": 16.2, "band_gap_with_spin_orbit_eV": 8.93, "least_direct_gap_with_spin_orbit_eV": 8.93}, "structure": {"cell": {"a": 7.136, "c": 6.996}, "sites": [["Ba", "3a", 0.3939, 0, "2/3"], ["B", "3a", 0.9069, 0, "2/3"], ["P", "3b", 0.3891, 0, "1/6"], ["O", "3b", 0.9596, 0, "1/6"], ["O", "6c", 0.1391, 0.3216, 0.9633], ["O", "6c", 0.1433, 0.5702, 0.7006]], "relaxed_in": "r²SCAN", "starting_structure": "a measured one from the Crystallography Open Database"}, "ground_state": {"method": "r²SCAN", "program": "dft", "energy_above_hull_meV_per_atom": 0, "band_gap_eV": 6.4, "magnetic_order": "none"}, "notes_on_the_results": {"notes": ["On 18 k-points, with the screening and the empty bands cut off at 100 eV, G₀W₀'s gap is an unconverged 8.28 eV. Extrapolating the mesh, from 8 and 18 points, changes that by −0.01 eV. Extrapolating the basis, by runs with harder PAW files and cutoffs of up to 260 eV on a coarser mesh, and by a remainder that is fitted to higher cutoffs in small cells, changes it by +0.66 eV. The numerical error is about ±0.10 eV, mostly from the basis.", "Leaving out phonons usually makes so wide a gap wider than the real one, but G₀W₀ itself can fall short here, and the two errors then partly cancel: against measured gaps with the phonons' narrowing removed, G₀W₀ from r²SCAN was 0.3 eV too narrow in MgO and 0.9 in LiF.", "Spin–orbit coupling changes r²SCAN's gap by under 0.02 eV."]}, "run_times": {"this_property": ["G₀W₀@r²SCAN quasiparticle energies with their ground state, 2 runs (24 atoms, 2×2×2 k-mesh): 37 s (773 bands, 100 eV screening cutoff) and 62 s (826 bands, 105 eV screening cutoff) on 4 vCPUs (AMD EPYC).", "G₀W₀@r²SCAN quasiparticle energies with their ground state, 2 runs (24 atoms): 31 s (18 k-points, 773 bands, 100 eV screening cutoff) and 52 s (2×2×2 k-mesh, 1,557 bands, 165 eV screening cutoff) on 16 vCPUs (AMD EPYC).", "G₀W₀@r²SCAN quasiparticle energies with their ground state (24 atoms, 2×2×2 k-mesh, 3,009 bands, 260 eV screening cutoff): 75 s on 60 vCPUs (Intel Xeon).", "r²SCAN single point with band energies (24 atoms, 48 k-points, bands at 4 k-points): 21 s on 4 vCPUs (AMD EPYC).", "r²SCAN+SOC single point with band energies (24 atoms, 48 k-points, with a search for the band edges over many further k-points): 41 s on 16 vCPUs (AMD EPYC).", "Together these used 1.9 vCPU-hours."]}}